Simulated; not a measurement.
{"formula": "Cs2Th(AsO4)2", "space_group": "I4_1/amd", "property": "large polarons", "method": {"name": "r²SCAN, by Fröhlich's model and Feynman's solution of it, from the band masses, the Born charges and the vibrations at Γ", "program": "dft", "known_error": "In our tests on six simple semiconductors and halides, the electrons' coupling lay within 20% of the value that follows from measurements in five (listed by Devreese, arXiv:cond-mat/0004497) and was half of it in CuCl (whose measured phonon we took from memory), and holes, edges of d or f bands and compounds of Pb, Bi or Po weren't tested."}, "notes": ["Spin–orbit coupling is left out. Where an edge is made of the levels of Th or As, other than s levels, it can change that carrier's mass severalfold, and the other values change with the mass.", "Masses are in electron masses, at the polar phonons' energy from each band edge, and α is the Fröhlich coupling. The model leaves out short-range forces, which can trap a carrier whatever its α.", "Here k is in the reciprocal vectors of the cell that is given.", "The remaining notes are on the crystal's structure and ground state.", "The gap in r²SCAN is typically 20 to 30% too narrow, by our tests."], "caution": "Some of these results are doubtful; see the notes after them.", "values": {"electron_frohlich_coupling": null, "electron_polaron_binding_meV": null, "electron_polaron_mass_m_e": null, "hole_frohlich_coupling": null, "hole_polaron_binding_meV": null, "hole_polaron_mass_m_e": null, "mean_longitudinal_polar_phonon_meV": null}, "structure": {"origin_choice": 2, "cell": {"a": 7.367, "c": 18.557}, "sites": [["Cs", "8c", 0, 0, 0], ["Th", "4b", 0, 0.25, 0.375], ["As", "8e", 0, 0.25, 0.1995], ["O", "16h", 0, 0.0663, 0.605], ["O", "16h", 0, 0.0729, 0.2573]], "relaxed_in": "r²SCAN", "starting_structure": "a measured one from the Crystallography Open Database"}, "ground_state": {"method": "r²SCAN", "program": "dft", "energy_above_hull_meV_per_atom": 0, "magnetic_order": "none"}, "notes_on_the_results": {"notes": ["A vibration at Γ is too near zero to tell whether the crystal would distort. It lies at 18i cm⁻¹, and its kinetic energy is 100% Cs.", "ε∞ is 2.91. What follows is for the undistorted crystal, and leaves out any vibration that stays imaginary with the long wave's own field. By the others, 1/ε∞ − 1/ε₀, as a mean over directions, is 0.259. The longitudinal polar modes that screen most lie between 5 and 108 meV. One mean stands for them only roughly. Of all this, only ε∞ counts as a value.", "Electrons, at Γ: the conductivity mass is 0.56, and α uses ⟨√m⟩² = 0.57. Summed over the polar modes, α is 4.28, and with a mean phonon of 35 meV the length √(ħ/2mω) is 13.9 Å. The polaron is bound by 159 meV, and its mass is 1.7. None of these numbers for the electrons counts as a value, since the crystal may distort.", "Holes, at the zone-boundary point k = (0.5, 0, 0.5): the conductivity mass is 1.6, and α uses ⟨√m⟩² = 3.9. Summed over the polar modes, α is 11.95, and with a mean phonon of 33 meV the length √(ħ/2mω) is 5.4 Å. The polaron is bound by 598 meV, and its mass is 540. By direction and band, the masses run from about 1.1 to 56 or more, so one mass stands for them only roughly. The polaron's binding and mass are unsure, since so strongly coupled a carrier may well trap itself and hop, which a large polaron's model doesn't describe. None of these numbers for the holes counts as a value, since the crystal may distort."]}, "run_times": {"this_property": ["r²SCAN DFPT Γ-point phonons, permittivity and Born charges with their ground state (26 atoms, 3×3×3 k-mesh, further k-points of its own for the field's response): 60 s on 16 vCPUs (AMD EPYC).", "r²SCAN single point with band energies, 2 runs (26 atoms, 3×3×3 k-mesh): 13 s (bands at 49 k-points) and 27 s (bands at 105 k-points) on 16 vCPUs (AMD EPYC).", "Together these used 27 vCPU-minutes."]}}